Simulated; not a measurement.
{"material": "amorphous Ta₅₄Al₂₉Bi₉Ti₈ oxide", "family": "optical oxide films and glasses", "design": {"base": "Ta", "second": "Al", "second_percent": 29, "third": "Ti", "third_percent": 8, "fourth": "Bi", "fourth_percent": 9}, "nominal_atomic_percent": {"Al": 9.42, "Bi": 2.92, "O": 67.53, "Ta": 17.53, "Ti": 2.6}, "method": "One cell of this glass, which learned potentials quenched from the melt and DFT then relaxed. One cell's values scatter about the glass's. Springs kept the hot anions from pairing. So fast a quench leaves more disorder than a real glass has, and the composition may really crystallise or unmix. VASP then calculated the cells in r²SCAN+rVV10 at one k-point, without spin. A cell counts as relaxed if no force is over 0.15 eV/Å. A learned potential proposes how the ions follow a strain or a field, and directions in which it slides are pinned. That can leave one cell's modulus a fifth too high. The moduli are Voigt's averages, an upper bound. Neighbours are counted within 1.32 times the cation's usual distance to its three nearest anions, and their means are over the cations. The mean bond length averages each kind of bond's median. The formation energy is from the elements' crystals and molecules, whose runs had their own cutoff and k-meshes, with no correction. The electrons' responses are plain r²SCAN's. The spectrum is of independent electrons on a finer mesh, with the empty bands raised by HSE06's shift. Tauc's line is fitted where α is 30,000 to 200,000 per cm, and no gap is given where it ends well below the cells' lowest transitions. The index is at 633 nm, from ε∞ in a finite field, with that spectrum's dispersion.", "check_against_measurements": {"summary": "Against measurements on dense films and bulk glasses of oxides and oxynitrides, this method's mean error, and its root-mean-square error in a change, were: density 1% low and 5% (45 cases); Young's modulus 18% low and 21% (29 cases); index 1% high and 3% (34 cases); dielectric constant κ 3% low and 37% (76 cases); Tauc gap 13% low and 23% (31 cases, and 1 with no value). Over amorphous materials of all sorts, they were 1% high and 2% for 50 bond lengths, and 1% high and 13% for 53 coordination numbers. No formation energy or thermal conductivity was compared.", "properties": {"density": {"bar": "met", "least_change_taken_as_resolved": "12%"}, "Young's modulus": {"bar": "missed, with an error in a change of 21% (23% among films), against a bar of 11% and 64% for predicting no change", "least_change_taken_as_resolved": "26%"}, "refractive index": {"bar": "missed, with an error in a change of 4.1% among films, against a bar of 3.5% and 19% for predicting no change", "least_change_taken_as_resolved": "7%"}, "dielectric constant κ": {"bar": "missed, with an error in a change of 37% (45% among films), against a bar of 15% and 90% for predicting no change", "least_change_taken_as_resolved": "57%"}, "Tauc gap": {"bar": "missed, with an error in a change of 23%, against a bar of 9% and 39% for predicting no change", "least_change_taken_as_resolved": "26%"}, "mean bond length": {"bar": "missed, with an error in a change of 2.7% among films, against a bar of 2% and 22% for predicting no change", "least_change_taken_as_resolved": "4%"}, "mean coordination number": {"bar": "missed, with an error in a change of 13% (15% among films), against a bar of 10% and 69% for predicting no change", "least_change_taken_as_resolved": "17%"}}}, "atoms_in_the_cell": {"Al": 9, "Bi": 3, "O": 69, "Ta": 18, "Ti": 3}, "density_g_per_cm3": 6.563, "mean_coordination": 5.303, "mean_bond_length_angstrom": 1.978, "formation_energy_ev_per_atom": -2.97, "static_dielectric_constant": 18.318, "refractive_index": 2.052, "tauc_gap_ev": 4.494, "electronic_dielectric_constant": 4.044, "hse06_gap_between_levels_at_gamma_ev": 4.328, "failures": ["It gave no elastic constants. They came out unstable, which this method's noise can cause."], "structure_from_the_learned_potential": {"cubic_cell_side_angstrom": 11.168, "positions_angstrom": {"Al": [[2.558, 3.042, 6.981], [6.519, 6.933, 4.982], [8.096, 10.767, 7.418], [7.308, 1.496, 5.047], [9.165, 6.501, 5.217], [5.124, 3.47, 8.38], [3.267, 7.574, 4.255], [7.479, 5.397, 7.746], [10.882, 2.973, 2.765]], "Bi": [[0.802, 6.207, 7.358], [0.493, 9.264, 9.627], [0.694, 9.901, 2.651]], "O": [[3.861, 10.728, 6.788], [9.245, 5.627, 3.666], [1.583, 6.055, 0.396], [0.979, 3.739, 6.725], [6.071, 0.76, 1.363], [9.148, 3.175, 2.355], [4.982, 7.197, 4.07], [0.379, 1.784, 1.65], [9.817, 10.937, 9.985], [6.61, 5.595, 3.646], [2.129, 10.318, 8.584], [4.73, 9.159, 0.969], [0.45, 4.54, 2.598], [6.688, 3.241, 2.524], [5.869, 7.776, 6.373], [6.882, 3.645, 8.013], [9.919, 2.552, 10.194], [4.172, 8.482, 8.425], [10.808, 10.203, 0.862], [3.783, 6.695, 10.511], [0.92, 8.477, 7.556], [9.668, 2.457, 7.439], [3.005, 2.394, 2.614], [6.959, 9.662, 8.088], [2.19, 3.477, 0.091], [1.379, 10.093, 5.66], [10.072, 5.166, 6.132], [8.285, 3.057, 5.069], [4.147, 1.622, 0.068], [10.445, 7.605, 5.705], [10.786, 6.752, 9.079], [5.114, 1.671, 8.802], [7.112, 10.547, 10.683], [4.03, 3.875, 7.146], [1.298, 0.861, 10.665], [4.521, 10.616, 9.89], [7.963, 8.01, 4.593], [1.95, 5.155, 8.875], [5.93, 7.821, 10.223], [4.605, 4.283, 9.934], [9.019, 8.305, 10.643], [2.208, 8.805, 10.822], [0.373, 7.81, 2.525], [7.696, 11.045, 5.7], [10.889, 2.485, 4.445], [5.712, 2.071, 5.277], [7.752, 0.786, 3.453], [7.831, 1.054, 8.33], [2.753, 11.026, 1.661], [8.955, 0.817, 1.006], [8.38, 9.552, 2.094], [2.933, 6.281, 3.098], [7.999, 7.114, 8.432], [7.148, 2.291, 10.547], [2.443, 1.858, 8.257], [9.987, 6.003, 0.51], [7.47, 5.668, 10.818], [9.965, 9.99, 4.375], [2.723, 2.067, 5.514], [9.762, 10.164, 7.296], [4.347, 4.104, 4.012], [6.055, 9.698, 3.457], [4.409, 0.486, 3.67], [5.88, 5.936, 8.461], [2.801, 7.727, 5.908], [5.115, 5.411, 1.172], [8.887, 4.758, 8.809], [3.064, 9.096, 3.431], [7.634, 5.862, 6.007]], "Ta": [[3.566, 0.424, 8.395], [4.074, 2.217, 4.322], [8.394, 2.707, 8.962], [4.006, 8.662, 10.436], [10.673, 1.101, 11.126], [7.835, 9.836, 3.881], [8.015, 4.201, 3.558], [6.102, 8.042, 8.156], [8.736, 9.992, 0.246], [4.688, 5.559, 2.972], [4.26, 10.189, 2.529], [2.491, 1.813, 0.919], [10.807, 9.413, 5.971], [5.83, 0.877, 10.598], [5.644, 5.87, 10.481], [9.121, 6.444, 9.952], [10.466, 3.355, 6.038], [0.29, 6.124, 1.657]], "Ti": [[2.705, 5.032, 10.413], [2.592, 9.272, 6.865], [7.546, 1.724, 1.877]]}}, "structure_relaxed_by_dft": {"cubic_cell_side_angstrom": 11.079, "positions_angstrom": {"Al": [[2.416, 2.931, 6.834], [6.429, 6.922, 4.839], [7.995, 10.776, 7.459], [7.234, 1.52, 4.975], [9.057, 6.461, 5.145], [5.015, 3.44, 8.197], [3.176, 7.537, 4.183], [7.397, 5.315, 7.616], [10.789, 2.958, 2.727]], "Bi": [[0.751, 6.08, 7.199], [0.489, 9.027, 9.696], [0.799, 9.934, 2.738]], "O": [[3.782, 10.643, 6.792], [9.217, 5.632, 3.566], [1.495, 6.08, 0.359], [0.811, 3.598, 6.719], [6.095, 0.694, 1.224], [9.056, 3.201, 2.289], [4.882, 7.163, 3.946], [0.445, 1.767, 1.662], [9.889, 10.8, 9.895], [6.562, 5.66, 3.424], [2.069, 10.146, 8.6], [4.77, 9.054, 1.039], [0.489, 4.502, 2.596], [6.572, 3.171, 2.579], [5.766, 7.698, 6.254], [6.791, 3.579, 7.925], [9.923, 2.514, 10.08], [4.095, 8.389, 8.365], [10.826, 10.152, 0.889], [3.75, 6.64, 10.44], [0.889, 8.349, 7.526], [9.347, 2.212, 7.346], [3.21, 2.567, 2.529], [6.895, 9.556, 7.976], [2.132, 3.47, 0.071], [1.357, 10.018, 5.688], [9.896, 5.061, 6.064], [8.2, 3.073, 4.999], [4.249, 1.66, 11.049], [10.326, 7.523, 5.713], [10.677, 6.589, 8.98], [5.009, 1.659, 8.658], [7.14, 10.381, 10.579], [3.886, 3.781, 6.967], [1.452, 0.868, 10.559], [4.549, 10.513, 9.835], [7.92, 7.958, 4.567], [1.931, 5.129, 8.752], [5.906, 7.72, 10.122], [4.505, 4.224, 9.757], [9.007, 8.232, 10.544], [2.26, 8.792, 10.909], [0.417, 7.821, 2.571], [7.659, 11.046, 5.718], [10.738, 2.431, 4.401], [5.667, 2.095, 5.352], [7.701, 0.788, 3.398], [7.52, 0.968, 8.616], [2.796, 11.022, 1.7], [8.942, 0.822, 0.957], [8.391, 9.48, 2.124], [2.827, 6.254, 3.011], [7.929, 7.006, 8.311], [7.156, 2.417, 10.604], [2.298, 1.807, 8.147], [9.888, 5.988, 0.56], [7.405, 5.531, 10.683], [9.902, 9.932, 4.42], [2.596, 2.007, 5.337], [9.651, 10.144, 7.318], [4.358, 4.216, 4.177], [6.042, 9.629, 3.52], [4.552, 0.631, 3.556], [5.789, 5.862, 8.325], [2.722, 7.618, 5.849], [5.008, 5.238, 1.097], [8.818, 4.651, 8.698], [3.059, 9.129, 3.474], [7.496, 5.755, 5.842]], "Ta": [[3.438, 0.405, 8.403], [4.084, 2.305, 4.322], [8.333, 2.729, 8.983], [4.025, 8.609, 10.413], [10.739, 1.081, 11.035], [7.855, 9.816, 3.908], [7.925, 4.238, 3.486], [6.024, 7.945, 8.042], [8.755, 9.925, 0.287], [4.59, 5.504, 2.897], [4.342, 10.153, 2.557], [2.659, 1.835, 0.884], [10.714, 9.329, 6.05], [5.968, 0.854, 10.306], [5.566, 5.758, 10.354], [9.033, 6.383, 9.895], [10.207, 3.222, 5.995], [0.289, 6.122, 1.718]], "Ti": [[2.622, 5.016, 10.315], [2.582, 9.133, 6.881], [7.472, 1.738, 1.773]]}}, "run_times": ["melt and quench on the learned potential PET-MAD-S 1.6 (with VASP's single points, to correct its pressure), 6 runs (98 to 102 atoms): 7,215 to 7,992 s each on 4 vCPUs (AMD EPYC).", "r²SCAN+rVV10 relaxation in VASP, 6 runs (98 to 102 atoms): 870 to 3,631 s each on 16 vCPUs (AMD EPYC).", "r²SCAN response to a field in VASP, 4 runs (98 to 102 atoms): 1,908 to 2,592 s each on 16 vCPUs (AMD EPYC).", "r²SCAN response to a field in VASP (again, by damped steps, as the Born charges had missed their sum rule) (102 atoms): 2,364 s on 16 vCPUs (AMD EPYC).", "r²SCAN+rVV10 force constants in VASP, 4 runs (98 to 102 atoms): 635 to 1,061 s each on 16 vCPUs (AMD EPYC, Intel Xeon).", "r²SCAN+rVV10 elastic constants in VASP, with no result: 955 s on 16 vCPUs (Intel Xeon).", "HSE06 levels in VASP, 4 runs (98 to 102 atoms): 212 to 256 s each on 16 vCPUs (AMD EPYC, Intel Xeon).", "r²SCAN optical spectrum in VASP, 4 runs (98 to 102 atoms): 426 to 826 s each on 16 vCPUs (AMD EPYC, Intel Xeon).", "r²SCAN+rVV10 elastic constants in VASP, 5 runs (98 to 102 atoms): 1,066 to 1,415 s each on 16 vCPUs (AMD EPYC)."]}